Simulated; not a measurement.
{"material": "amorphous Si₃N₄", "defect": "P in place of N", "method": "These results are calculated by density functional theory, in the hybrid HSE06 unless a key names another functional. The film is modelled by 6 periodic cells, with no surface, which were chosen from 32 for a low energy, a wide gap and few dangling bonds. First learned NEP potentials quenched them from the melt at about 20 K/ps and a chosen density, with springs against gas molecules, and the learned PET-MAD-S 1.6 annealed those. r²SCAN then aged each by keeping whichever of over 100 local disturbances lowered it, and r²SCAN+rVV10 relaxed it to zero stress. Plain r²SCAN then relaxed its atoms once more. Each site is a random N atom of a cell. The film only relaxes about the defect, and isn't melted or annealed with it, so an impurity that was there during growth may be bonded otherwise. Our plane-wave PAW DFT code relaxed each charge at fixed volume and spin, first in r²SCAN (500 eV) from distorted starts and from the neighbouring charges' structures, and then in HSE06 (450 eV) from the best of those, at Γ. Spin–orbit coupling and zero-point motion are left out. Charged cells have Kumagai and Oba's correction, and vertical levels that of Gake et al., both in our own code, with the film's dielectric constants from perturbation theory in r²SCAN, at Γ in one to three of its cells.", "known_error": "In our tests, mostly on vacancies, H and main-group guests in oxides and nitrides, a site's thermodynamic level in HSE06 moved by 0.05 eV in VASP at the same structures (root mean square), by 0.2 in a cell four times as large, and by 0.2 with 60% more starts, which moved a mean of six sites by 0.1. Most hardly moved, and a few by 1 eV or more. Those starts moved HSE06's vertical levels by 0.4 eV, and formation energies in both HSE06 and r²SCAN by 0.2, apart from two sites in Si₃N₄. Where we compared them, HSE06's gaps of such cells lay from about 1.5 eV under measured ones (SiO₂ and AlN) to about 1 over (Nb₂O₅), so whether a level near an edge is in a real film's gap isn't settled.", "check_against_measurements": "We found no measured level of an identified defect in an amorphous nitride. In HSE06, eleven vertical levels in amorphous oxides were 0.9 eV from measured absorption, photoemission and detrapping energies (root mean square), which misses our bar of 0.6, though an absorption also has the attraction that these leave out. The error in a change was 1.2 eV, against 2.1 for predicting none. HSE06's thermodynamic levels in two silicate glasses failed against redox potentials in melts: under 80% of pairs were in order, and changes were worse than predicting none. A melt compensates each charge and these cells don't, and the errors follow the defect's charge, by about 1 eV for each unit.", "warnings": ["Some of these results are doubtful; see the notes after them."], "definitions": "A level is the Fermi level at which two relaxed charges are equal in energy, whatever barrier lies between them. A vertical level keeps the atoms of its first charge, and has no attraction between electron and hole. Each method's edges are its own highest filled and lowest empty levels of the same cell with nothing added. They can be tail states, and they and the film's own traps can lie on the miscoordinated atoms that a fast quench leaves. U is the level at which a charge gains an electron less that at which it loses one. It is given only at sites where every carrier is on or beside the defect, so its mean needn't be the difference of the mean levels. A carrier counts as spread if under about half of it lies in a sphere of 15 atoms' volume. So small a cell can't hold a shallow, hydrogen-like state. A state with no unpaired electron is spin-restricted. Each method has its own state of each charge, which is the lowest that it found, except that one with a spread carrier has to be 0.7 eV lower to count, and one with a carrier trapped elsewhere 0.5 eV. Charges that weren't tried can be lower, as the film itself can trap further carriers. A bond is any contact within 0.45 Å of the covalent radii's sum that no third atom bridges at over 80°. Formation energies have the Fermi level at the method's own valence edge, and exchange atoms with black P and N₂ molecules. They leave out what the glass itself gained, where undoing the defect shows a gain. An atom's spin or share is that in its Voronoi cell.", "charges_tried": ["+1", "0", "−1"], "site": "2 of 6", "place_angstrom": [4.28, 9.87, 5.14], "bonds_of_the_N_that_was_there_in_r2scan": "Si at 1.69, Si at 1.69, Si at 1.74 Å", "the_host_cells_atoms_by_number_of_bonds_in_r2scan": {"N": {"2": 1, "3": 60, "4": 3}, "Si": {"4": 46, "5": 2}}, "structure_before_relaxing_made_from_the_r2scan_host": {"lattice_angstrom": [[10.619, -0.158, -0.106], [-0.158, 10.69, -0.141], [-0.106, -0.141, 10.479]], "positions_angstrom": {"N1": [0.55, 4.46, 7.62], "N2": [4.6, 6.64, 1.6], "N3": [0.06, 0.04, 9.48], "N4": [8.17, 7.61, 5.54], "N5": [5.01, 1.41, 7.91], "N6": [9.99, 6.92, 7.73], "N7": [3.79, 0.19, 2.84], "N8": [1.54, 6.43, 2.78], "N9": [5.34, 2.45, 2.53], "N10": [9.63, 4.79, 9.61], "N11": [8.57, 9.39, 0.23], "N12": [2.85, 2.61, 3.83], "N13": [8.96, 4.4, 1.33], "N14": [6.06, 8.9, 1.23], "N15": [9.39, 5.34, 3.94], "N16": [0.97, 1.73, 7.36], "N17": [8.9, 1.53, 7.37], "N18": [7.3, 2.91, 9.3], "N19": [1.65, 4.62, 5.12], "N20": [2.07, 8.1, 8.61], "N21": [0.48, 9.07, 1.73], "N22": [0.34, 3.34, 2.8], "N23": [2.88, 5.61, 7.9], "N24": [4.03, 3.67, 6.18], "N25": [1.42, 6.94, 6.08], "N26": [3.47, 9.45, 0.34], "N27": [5.15, 1.53, 4.97], "N28": [1.36, 10.52, 4.1], "N29": [-0.05, 8.21, 4.43], "N30": [8.09, 2.64, 3.16], "N31": [10.11, 2.69, 4.92], "N32": [9.4, 1.93, 0.3], "N33": [3.03, 3.09, 8.62], "N34": [6.72, 2.96, 6.47], "N35": [8.3, 8.12, 2.8], "N36": [1.63, 1.11, 1.49], "N37": [6.93, 7.29, 7.66], "N38": [3.98, 5.3, 3.74], "N39": [2.85, 8.22, 4.15], "N40": [4.43, 7.19, 9.51], "N41": [4.89, 9.41, 8.45], "N42": [5.58, 4.73, 8.1], "N43": [5.77, 7.71, 4.06], "N44": [2.2, 6.57, 0.4], "N45": [4.1, 1.62, 0.25], "N46": [9.72, 0.06, 5.54], "N47": [6.36, 5.55, 5.37], "N48": [7.35, 0.08, 9.34], "N49": [6.81, -0.2, 6.52], "N50": [6.74, 5.3, 2.7], "N51": [0.83, 9.57, 6.78], "N52": [9.88, 0.44, 2.74], "N53": [7.0, 0.95, 1.13], "N54": [2.98, 3.95, 1.55], "N55": [4.83, 7.48, 6.45], "N56": [7.17, 5.92, -0.07], "N57": [9.87, 6.99, 0.83], "N58": [8.34, 4.55, 7.32], "N59": [5.41, 4.22, 0.36], "N60": [8.78, 9.35, 7.65], "N61": [2.68, 0.18, 8.81], "N62": [6.59, 10.54, 3.47], "N63": [0.72, 2.88, 10.04], "Si64": [0.19, 9.79, 5.16], "Si65": [4.62, 8.1, 0.63], "Si66": [0.58, 10.62, 2.52], "Si67": [3.36, 0.32, 1.18], "Si68": [1.91, 2.86, 2.38], "Si69": [5.16, 2.37, 6.41], "Si70": [6.01, 0.01, 8.06], "Si71": [3.22, 4.07, 4.69], "Si72": [8.54, 7.73, 7.23], "Si73": [5.89, 0.03, 5.09], "Si74": [6.84, 1.52, 2.72], "Si75": [4.31, 8.19, 5.04], "Si76": [7.69, 1.59, 10.31], "Si77": [8.51, -0.06, 6.72], "Si78": [5.98, 5.63, 1.19], "Si79": [5.6, 5.83, 3.87], "Si80": [3.21, 9.35, 9.07], "Si81": [0.13, 4.29, 4.31], "Si82": [1.45, 7.29, 4.33], "Si83": [6.7, 8.83, 2.92], "Si84": [3.69, 1.57, 9.02], "Si85": [9.71, 1.98, 3.33], "Si86": [8.93, 9.93, 9.21], "Si87": [9.95, 3.58, 0.15], "Si88": [8.23, 4.39, 2.87], "Si89": [1.65, 5.39, 6.66], "Si90": [4.47, 3.08, 1.15], "Si91": [3.94, 4.32, 7.79], "Si92": [1.3, 3.11, 8.44], "Si93": [10.22, 1.64, 6.21], "Si94": [6.99, 10.07, 0.37], "Si95": [4.25, 1.71, 3.57], "Si96": [9.39, 8.5, 1.46], "Si97": [3.05, 5.73, 2.02], "Si98": [9.09, 7.19, 4.14], "Si99": [6.51, 7.19, 5.89], "Si100": [0.37, 1.46, 0.15], "Si101": [1.14, 0.17, 8.07], "Si102": [8.85, 5.76, 0.32], "Si103": [7.93, 2.86, 7.65], "Si104": [2.77, 6.66, 9.3], "Si105": [0.94, 7.31, 1.36], "Si106": [5.31, 7.75, 8.09], "Si107": [6.71, 4.64, 6.7], "Si108": [2.96, 9.94, 4.0], "Si109": [6.38, 4.36, 9.57], "Si110": [0.9, 7.96, 7.35], "Si111": [9.78, 5.19, 8.0], "P112": [4.28, 9.87, 5.14]}}, "gap_in_hse06_ev": 4.48, "gap_in_r2scan_ev": 3.59, "levels": [{"charges": "+1/0", "above_valence_edge_in_hse06_ev": 1.43, "below_conduction_edge_in_hse06_ev": 3.05, "above_valence_edge_in_r2scan_ev": 0.8}, {"charges": "0/−1", "above_valence_edge_in_hse06_ev": 3.57, "below_conduction_edge_in_hse06_ev": 0.91, "above_valence_edge_in_r2scan_ev": 2.91}], "vertical_levels": [{"from_charge": "+1", "to_charge": "0", "above_valence_edge_in_hse06_ev": 2.22, "below_conduction_edge_in_hse06_ev": 2.26}, {"from_charge": "−1", "to_charge": "0", "above_valence_edge_in_hse06_ev": 1.76, "below_conduction_edge_in_hse06_ev": 2.72}], "u_by_charge_in_hse06_ev": {"0": 2.14}, "states_in_hse06": [{"charge": "+1", "unpaired_electrons": 1, "carriers": "on or beside the defect", "lowest_of_the_charges_tried_at_fermi_levels": "below 1.43 eV", "formation_energy_in_r2scan_ev": 3.23, "correction_included_in_hse06_ev": 0.33, "bonds_of_the_added_P": "N at 1.85, Si at 2.17 Å", "new_bonds_between_anions": ["N27–P112 at 1.85 Å"], "shortest_new_or_shortened_unbridged_contacts_between_the_films_cations": ["Si73–Si75 at 2.39 Å"], "atoms_with_most_spin": [{"atom": "P112", "spin": 0.53}, {"atom": "Si73", "spin": 0.13, "from_the_added_atom_angstrom": 2.6, "bonds": "N at 1.71, N at 1.71, N at 1.78, Si at 2.38 Å"}], "other_minima": [{"uncorrected_energy_over_this_in_hse06_ev": 0.46, "unpaired_electrons": 1}], "unpaired_electrons_tried_in_either_method": [1], "starts": {"HSE06": 2, "r²SCAN": 11}, "largest_force_ev_per_angstrom": 0.02, "relaxed_positions_of_atoms_that_moved_over_0.15_angstrom": {"N8": [1.64, 6.56, 2.81], "N9": [5.35, 2.39, 2.69], "N27": [4.85, 1.18, 5.22], "N28": [1.1, 10.54, 3.99], "N39": [2.93, 8.42, 4.29], "N52": [9.74, 0.49, 2.64], "N55": [4.9, 7.7, 6.42], "Si66": [0.42, 10.63, 2.42], "Si73": [5.94, -0.22, 5.11], "Si75": [4.48, 8.47, 4.99], "Si108": [2.69, 10.07, 3.98], "P112": [3.42, 10.79, 5.89]}}, {"charge": "0", "unpaired_electrons": 0, "lowest_of_the_charges_tried_at_fermi_levels": "above 1.43 eV and below 3.57 eV", "formation_energy_in_r2scan_ev": 4.03, "bonds_of_the_added_P": "Si at 2.13, Si at 2.15, Si at 2.19 Å", "other_minima": [{"uncorrected_energy_over_this_in_hse06_ev": 0.12, "unpaired_electrons": 0}], "unpaired_electrons_tried_in_either_method": [0], "starts": {"HSE06": 2, "r²SCAN": 9}, "largest_force_ev_per_angstrom": 0.04, "relaxed_positions_of_atoms_that_moved_over_0.15_angstrom": {"N28": [1.23, 10.51, 4.02], "P112": [3.84, 10.12, 5.85]}}, {"charge": "−1", "unpaired_electrons": 1, "carriers": "on or beside the defect", "lowest_of_the_charges_tried_at_fermi_levels": "above 3.57 eV", "formation_energy_in_r2scan_ev": 6.94, "correction_included_in_hse06_ev": 0.06, "bonds_of_the_added_P": "Si at 2.18, Si at 2.25 Å", "shortest_new_or_shortened_unbridged_contacts_between_the_films_cations": ["Si73–Si75 at 2.31 Å"], "atoms_with_most_spin": [{"atom": "P112", "spin": 0.58}, {"atom": "N27", "spin": 0.11, "from_the_added_atom_angstrom": 2.6, "bonds": "Si at 1.69, Si at 1.69, Si at 1.72 Å"}], "other_minima": [{"uncorrected_energy_over_this_in_hse06_ev": -0.17, "unpaired_electrons": 1, "carriers": "some trapped elsewhere in the film"}], "unpaired_electrons_tried_in_either_method": [1], "starts": {"HSE06": 2, "r²SCAN": 14}, "largest_force_ev_per_angstrom": 0.025, "relaxed_positions_of_atoms_that_moved_over_0.15_angstrom": {"N8": [1.64, 6.55, 2.81], "N27": [5.16, 1.34, 5.02], "N28": [1.09, 10.56, 4.0], "N39": [2.95, 8.43, 4.21], "N41": [4.93, 9.46, 8.59], "N52": [9.75, 0.49, 2.62], "N55": [4.87, 7.71, 6.46], "Si66": [0.44, 10.63, 2.43], "Si73": [5.93, -0.2, 5.05], "Si75": [4.26, 8.79, 5.32], "Si82": [1.57, 7.41, 4.35], "Si108": [2.7, 10.12, 4.04], "P112": [3.2, 10.62, 6.1]}}], "notes_on_the_results": {"warnings": ["In Si₃N₄, in both HSE06 and r²SCAN, a longer search lowered a few sites of defects in place of N by 2 eV or more, as the network rebonded about them, so these formation energies are the least settled."]}}